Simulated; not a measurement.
{"formula": "ScAl7N8", "space_group": "Cm", "property": "a dopant's or impurity's charge states, levels and formation energy", "of": {"defect": "Ce on Al's site", "site": ["Al", "2a", 0.5068, 0, 0.0055]}, "series": ["Guests on Al's site in ScAl7N8 (Cm)", "Ce on Al's site in different crystals"], "results": {"r²SCAN": {"method": {"name": "r²SCAN supercell at one k-point, searched from several starting structures in PBEsol, corrected for its size, and set against HSE06's band edges, with the energies of the states that are stable or nearly so from a larger supercell of 128 atoms", "program": "VASP 6.6.1 for the supercells and the alignment of the band edges, and our DFT code for the host's permittivities, gap in HSE06 and competing phases, with our own scripts for the search, the relaxations and the size correction", "known_error": "Levels of a 4f shell weren't checked against measurement. In r²SCAN, Eu's lay 1.1 and 2.9 eV nearer the valence band, in two crystals, than an empirical model of spectra puts them. Formation energies were checked only for 8 interstitial 3d metals in Si, and were 0.43 eV (16%) from measured ones on average, and mostly too low.", "formation_energies": "They are VASP's, all lowered by 0.03 eV, which is our DFT code's difference from it on single points at a charge of +1, each with its own elements. That is because VASP's PAW files here are lighter."}, "values": {"host_band_gap_in_HSE06_eV": 5.35, "stable_charges": [1, 0, -1], "further_charges_may_be_stable": true, "transition_levels": [{"charges": "+1/0", "above_valence_band_eV": 2.83, "below_conduction_band_eV": 2.51}, {"charges": "0/-1", "above_valence_band_eV": 4.91, "below_conduction_band_eV": 0.43}], "formation_energy_with_fermi_level_at_valence_band_top_eV": {"+1": -0.69, "0": 2.15, "-1": 7.06, "-2": 12.68, "-3": 18.61}, "formation_energy_with_fermi_level_in_mid_gap_eV": 1.99, "growth_for_these_energies": {"favours_the_defect": "most", "chemical_potentials_from_elements_at_0_K_eV": {"Ce": -0.63, "Al": -0.49}, "in_equilibrium_with": ["the phases into which the crystal would decompose, in its place", "solid AlN from the Materials Project", "solid CeN from the Materials Project"]}, "unpaired_electrons": {"+1": 0, "0": 1, "-1": 2}}, "bader_charges": {"method": "Bader's partition of r²SCAN's density in our DFT code, on VASP's structures and spins, in units of e. They are usually much smaller than formal charges.", "by_the_cell's_charge": {"+2": {"guest": 2.04, "atom_that_it_replaces": 2.5, "nearest_neighbours": [{"element": "N", "count": 4, "mean_charge": -2.02, "in_the_perfect_crystal": -2.42}]}, "+1": {"guest": 2.03, "atom_that_it_replaces": 2.5, "nearest_neighbours": [{"element": "N", "count": 4, "mean_charge": -2.14, "in_the_perfect_crystal": -2.42}]}, "0": {"guest": 1.78, "atom_that_it_replaces": 2.5, "nearest_neighbours": [{"element": "N", "count": 4, "mean_charge": -2.22, "in_the_perfect_crystal": -2.42}]}, "−1": {"guest": 1.46, "atom_that_it_replaces": 2.5, "nearest_neighbours": [{"element": "N", "count": 4, "mean_charge": -2.26, "in_the_perfect_crystal": -2.42}]}}}, "second_code": {"method": "Our DFT code repeated the stable states in r²SCAN as single points on VASP's structures and spins, with its own PAW files and its own energies of the elements. It then searched each for a lower electronic state, with the spin free and the atoms held. The structures, the band edges, any change in a larger supercell and any hydrogen-like estimate are taken from the first calculation, so those aren't checked.", "levels_above_valence_band": {"(+1/0)": {"VASP_eV": 2.83, "dft_eV": 2.82, "difference_as_percent_of_the_gap": -0.3}, "(0/−1)": {"VASP_eV": 4.91, "dft_eV": 4.9, "difference_as_percent_of_the_gap": -0.3}}, "formation_energy_from_the_elements_in_mid_gap": {"VASP_eV": 1.87, "dft_eV": 1.84, "difference_as_percent": -1.8}, "search_by_charge": {"+2": "It found no state more than 0.05 eV lower.", "+1": "It found no state more than 0.05 eV lower.", "0": "It found no state more than 0.05 eV lower.", "−1": "It found no state more than 0.05 eV lower."}}, "g0w0": {"method": "Our DFT code ran G₀W₀ from r²SCAN, without spin–orbit coupling, on the host's own cell, with a k-mesh of 3×3×3, and on the defect's closed shells, with the supercell's 64 sites and one k-point. A closed shell's quasiparticle gives the level with the atoms held, and our own code corrects that for the cell's size, taking its charge as a point. VASP's energy of the relaxation that follows is added where an electron leaves, and subtracted where one arrives. A level that takes several electrons at once is the mean of its steps. These levels weren't converged in the cell's size or checked against measurements, and a d or f level can depend strongly on the functional from which G₀W₀ starts.", "host's_gap_eV": 5.98, "levels": {"(+1/0)": {"r²SCAN's_level_as_percent_of_HSE06's_gap": 53, "doubt": "Our DFT code warned of this quasiparticle, or it mixes several of r²SCAN's orbitals.", "G₀W₀'s_level_above_its_valence_band_eV": 2.89, "as_percent_of_its_gap": 48, "steps": [{"from_charge": 1, "to_charge": 0, "G₀W₀'s_level_with_the_atoms_held_eV": 3.39, "r²SCAN's_relaxation_energy_eV": 0.48, "change_in_a_larger_supercell_eV": -0.02}]}}}}, "HSE06": {"method": {"name": "HSE06 supercell at one k-point, with the atoms relaxed from where r²SCAN left them after a search in PBEsol, and corrected for its size, with r²SCAN's changes of energy in a larger supercell of 128 atoms", "program": "Our DFT code, after the semilocal runs in VASP 6.6.1, with our own scripts for the search, the relaxations and the size correction", "known_error": "Levels of a 4f shell weren't checked against measurement. In r²SCAN, Eu's lay 1.1 and 2.9 eV nearer the valence band, in two crystals, than an empirical model of spectra puts them."}, "values": {"host_band_gap_eV": 5.35, "stable_charges": [1, 0, -1], "further_charges_may_be_stable": true, "transition_levels": [{"charges": "+1/0", "above_valence_band_eV": 2.49, "below_conduction_band_eV": 2.85}, {"charges": "0/-1", "above_valence_band_eV": 5.06, "below_conduction_band_eV": 0.29}], "capture_of_a_carrier": {"charge_before": 1, "captures": "electron", "zero_phonon_line_eV": 2.85, "relaxation_energy_eV": 0.7, "mean_phonon_energy_meV": 81, "huang_rhys_factor": 8.7, "classical_barrier_to_nonradiative_capture_eV": 1.64, "emission_peak_if_radiative_eV": 2.15, "emission_width_at_300_K_eV": 0.59}}}, "DD-RSH-CAM": {"method": {"name": "DD-RSH-CAM supercell at one k-point, with the atoms relaxed from where r²SCAN left them after a search in PBEsol, and corrected for its size, with r²SCAN's changes of energy in a larger supercell of 128 atoms", "program": "Our DFT code, after the semilocal runs in VASP 6.6.1, with our own scripts for the search, the relaxations and the size correction", "known_error": "Levels of a 4f shell weren't checked against measurement. In r²SCAN, Eu's lay 1.1 and 2.9 eV nearer the valence band, in two crystals, than an empirical model of spectra puts them."}, "values": {"host_band_gap_eV": 6.0, "stable_charges": null, "transition_levels": [{"charges": "+2/+1", "above_valence_band_eV": null, "below_conduction_band_eV": null}, {"charges": "+1/0", "above_valence_band_eV": 3.08, "below_conduction_band_eV": 2.92}, {"charges": "0/-1", "above_valence_band_eV": 5.67, "below_conduction_band_eV": 0.33}], "capture_of_a_carrier": {"charge_before": 0, "captures": "hole", "zero_phonon_line_eV": 3.08, "relaxation_energy_eV": 0.89, "mean_phonon_energy_meV": 79, "huang_rhys_factor": 11.2, "classical_barrier_to_nonradiative_capture_eV": 1.34, "emission_peak_if_radiative_eV": 2.19, "emission_width_at_300_K_eV": 0.66}}}}, "formation_energy_from_the_elements_in_mid_gap": {"about": "The guest comes from its element at 0 K, and any atom that it replaces returns to its own, so no compound limits their chemical potentials. The Fermi level is in the middle of HSE06's gap, and each method has its own lowest charge there. The elements have r²SCAN's structures and magnetic orders in each method, but for weak moments and moves worth under 0.05 eV, and any change that r²SCAN found in a larger supercell is added in each. Unless it's noted otherwise, the r²SCAN and rev-vdW-DF2 values are VASP's, shifted by our DFT code's difference from it on single points in r²SCAN. The HSE06 value comes from the same code and supercells as its levels, with no dispersion forces. The rev-vdW-DF2 value comes from single points in VASP on r²SCAN's structures and spins, at each charge within 0.5 eV of the lowest in r²SCAN. HSE06's and rev-vdW-DF2's formation energies haven't been checked against measurements. The charge in mid-gap is +1 in r²SCAN, 0 in HSE06, +1 in rev-vdW-DF2. HSE06's value rests on elemental Ce, and a hybrid is poorly suited to a metal with partly filled d bands.", "r²SCAN": {"program": "VASP, shifted towards our DFT code", "charge": 1, "energy_eV": 1.84}, "HSE06": {"program": "our DFT code", "charge": 0, "energy_eV": 1.18, "by_charge_with_fermi_level_at_valence_band_top_eV": {"+1": -1.31, "0": 1.18, "−1": 6.24}}, "rev-vdW-DF2": {"program": "VASP, shifted towards our DFT code", "charge": 1, "energy_eV": 2.13}, "agreement": {"on_the_sign": "they agree", "spread_eV": 0.95, "spread_as_percent_of_the_mean_size": 55}}, "explaining_quantities": {"about": "These are for the first supercell, and the charges that came out stable, except those whose energy is only an estimate. Each functional relaxes from the last one's structure, and stops once it's predicted to gain under 8 meV more (16 in r²SCAN, after its first step), so distances may be a few hundredths of an Å off its own minimum, or still the last one's. One k-point can split bonds that should be equal, by as much as 6% for a soft centre in a narrow gap, and so a splitting of that size doesn't show a real distortion. A guest's move off its site may be false too. Orbitals are Kohn–Sham ones at the supercell's one k-point, which misses the band edges, and count from that functional's own valence-band top with no correction for the cell's charge, so they aren't transition levels. The nearest atoms needn't all be bonded.", "host_band_edges_on_r²SCAN's_structure_with_the_mean_potentials_aligned": {"r²SCAN": {"valence_band_top_eV": 0.0, "conduction_band_bottom_eV": 4.67}, "HSE06": {"valence_band_top_eV": -0.62, "conduction_band_bottom_eV": 4.72}}, "host_static_permittivity_in_r²SCAN_principal_values": [8.4, 8.5, 10.1], "r²SCAN": {"moments_and_shares": "within VASP's atomic spheres", "nearest_atoms_of_the_replaced_atom_Å": {"N": [1.87, 1.87, 1.93, 1.95]}, "by_charge": {"+2": {"is_settled": false, "nearest_atoms_Å": {"N": [2.13, 2.13, 2.19, 2.3]}, "guest_off_its_site_Å": 0.17, "largest_move_of_a_host_atom_Å": 0.41, "the_cell's_moment_μB": 1, "moment_on_the_guest_μB": 0.04, "highest_filled_orbital": {"eV": -0.08, "percent_on_the_guest": 8}, "lowest_empty_orbital": {"eV": 0.27, "percent_on_the_guest": 16}}, "+1": {"nearest_atoms_Å": {"N": [2.15, 2.16, 2.22, 2.3]}, "guest_off_its_site_Å": 0.04, "largest_move_of_a_host_atom_Å": 0.31, "the_cell's_moment_μB": 0, "highest_filled_orbital": {"eV": 0.07, "percent_on_the_guest": 11}, "lowest_empty_orbital": {"eV": 1.98, "percent_on_the_guest": 98}}, "0": {"nearest_atoms_Å": {"N": [2.22, 2.23, 2.29, 2.4]}, "guest_off_its_site_Å": 0.01, "largest_move_of_a_host_atom_Å": 0.44, "the_cell's_moment_μB": 1, "moment_on_the_guest_μB": 0.85, "highest_filled_orbital": {"eV": 2.97, "percent_on_the_guest": 93}, "lowest_empty_orbital": {"eV": 3.74, "percent_on_the_guest": 96}}, "-1": {"nearest_atoms_Å": {"N": [2.28, 2.28, 2.3, 2.4]}, "guest_off_its_site_Å": 0.08, "largest_move_of_a_host_atom_Å": 0.5, "the_cell's_moment_μB": 2, "moment_on_the_guest_μB": 1.22, "highest_filled_orbital": {"eV": 4.09, "percent_on_the_guest": 92}, "lowest_empty_orbital": {"eV": 4.69, "percent_on_the_guest": 35}}}}, "HSE06": {"moments_and_shares": "Hirshfeld's and Voronoi's, in our DFT code", "nearest_atoms_of_the_replaced_atom_Å": {"N": [1.88, 1.88, 1.93, 1.96]}, "by_charge": {"+1": {"nearest_atoms_Å": {"N": [2.13, 2.13, 2.19, 2.28]}, "guest_off_its_site_Å": 0.05, "largest_move_of_a_host_atom_Å": 0.28, "the_cell's_moment_μB": 0, "highest_filled_orbital": {"eV": 0.0, "percent_on_the_guest": 6}, "lowest_empty_orbital": {"eV": 3.52, "percent_on_the_guest": 80}}, "0": {"nearest_atoms_Å": {"N": [2.22, 2.23, 2.28, 2.38]}, "guest_off_its_site_Å": 0.02, "largest_move_of_a_host_atom_Å": 0.44, "the_cell's_moment_μB": 1, "moment_on_the_guest_μB": 0.97, "highest_filled_orbital": {"eV": 2.29, "percent_on_the_guest": 92}, "lowest_empty_orbital": {"eV": 5.45, "percent_on_the_guest": 32}}, "-1": {"nearest_atoms_Å": {"N": [2.28, 2.3, 2.3, 2.37]}, "guest_off_its_site_Å": 0.15, "largest_move_of_a_host_atom_Å": 0.51, "the_cell's_moment_μB": 2, "moment_on_the_guest_μB": 1.33, "highest_filled_orbital": {"eV": 4.09, "percent_on_the_guest": 33}, "lowest_empty_orbital": {"eV": 5.51, "percent_on_the_guest": 20}}}}, "DD-RSH-CAM": {"moments_and_shares": "Hirshfeld's and Voronoi's, in our DFT code", "nearest_atoms_of_the_replaced_atom_Å": {"N": [1.87, 1.87, 1.94, 1.96]}, "by_charge": {"+2": {"is_settled": false, "nearest_atoms_Å": {"N": [2.08, 2.08, 2.26, 2.28]}, "guest_off_its_site_Å": 0.15, "largest_move_of_a_host_atom_Å": 0.47, "the_cell's_moment_μB": 1, "moment_on_the_guest_μB": 0.09, "highest_filled_orbital": {"eV": -0.18, "percent_on_the_guest": 2}, "lowest_empty_orbital": {"eV": 2.04, "percent_on_the_guest": 12}}, "+1": {"is_settled": false, "nearest_atoms_Å": {"N": [2.12, 2.13, 2.19, 2.27]}, "guest_off_its_site_Å": 0.04, "largest_move_of_a_host_atom_Å": 0.28, "the_cell's_moment_μB": 0, "highest_filled_orbital": {"eV": -0.08, "percent_on_the_guest": 5}, "lowest_empty_orbital": {"eV": 5.29, "percent_on_the_guest": 63}}, "0": {"is_settled": false, "nearest_atoms_Å": {"N": [2.23, 2.23, 2.29, 2.39]}, "guest_off_its_site_Å": 0.03, "largest_move_of_a_host_atom_Å": 0.45, "the_cell's_moment_μB": 1, "moment_on_the_guest_μB": 0.98, "highest_filled_orbital": {"eV": 1.15, "percent_on_the_guest": 84}, "lowest_empty_orbital": {"eV": 6.55, "percent_on_the_guest": 16}}, "-1": {"is_settled": false, "nearest_atoms_Å": {"N": [2.28, 2.33, 2.33, 2.38]}, "guest_off_its_site_Å": 0.17, "largest_move_of_a_host_atom_Å": 0.53, "the_cell's_moment_μB": 2, "moment_on_the_guest_μB": 1.34, "highest_filled_orbital": {"eV": 4.35, "percent_on_the_guest": 30}, "lowest_empty_orbital": {"eV": 6.4, "percent_on_the_guest": 23}}}}}, "structure": {"host": {"relaxed_in": "r²SCAN", "relaxed_by": "our DFT code", "cell": {"a": 10.037, "b": 6.322, "c": 7.426, "beta": 132.42}, "sites": [["Sc", "2a", 0, 0, 0], ["Al", "2a", 0.0914, 0, 0.6677], ["Al", "2a", 0.5068, 0, 0.0055], ["Al", "2a", 0.5827, 0, 0.6645], ["Al", "4b", 0.2545, 0.253, 0.5017], ["Al", "4b", 0.3413, 0.2476, 0.1728], ["N", "2a", 0.2063, 0, 1.0004], ["N", "2a", 0.2828, 0, 0.6684], ["N", "2a", 0.7005, 0, 0.0034], ["N", "2a", 0.7621, 0, 0.6476], ["N", "4b", 0.0329, 0.2643, 0.1804], ["N", "4b", 0.4455, 0.2523, 0.5034]], "starting_structure": "an ordered model of a disordered alloy, made by putting other elements into a structure from the Materials Project or the Crystallography Open Database and relaxing it with the learned potential PET-OMat"}, "defect_in_r²SCAN": {"supercell_vectors_Å": [[-5.012, 6.322, 5.48], [5.012, 6.322, -5.48], [-5.026, 6.322, -5.484]], "the_16_nearest_atoms_from_the_guest_by_charge_Å": {"+2, not settled": [["N", -0.6, -1.64, 1.23], ["N", -0.59, 1.64, 1.23], ["N", -0.57, 0.0, -2.12], ["N", 2.29, 0.0, 0.12], ["N", -2.74, 0.0, 0.07], ["Al", -2.49, 0.0, -1.85], ["Al", -2.48, -1.62, 1.1], ["Al", -2.48, 1.62, 1.1], ["Al", 2.67, 0.0, -1.79], ["Sc", 0.07, -3.23, 0.12], ["Sc", 0.07, 3.23, 0.12], ["Al", 0.12, -1.68, -2.76], ["Al", 0.12, 1.68, -2.76], ["Al", 2.71, -1.62, 1.07], ["Al", 2.71, 1.62, 1.07], ["Al", 0.14, -1.61, 2.94]], "+1": [["N", -0.68, -1.71, 1.12], ["N", -0.68, 1.71, 1.12], ["N", -0.61, 0.0, -2.13], ["N", 2.3, 0.0, 0.01], ["N", -2.82, 0.0, -0.01], ["Al", -2.5, 0.0, -1.93], ["Al", -2.54, -1.63, 0.98], ["Al", -2.54, 1.64, 0.98], ["Al", 2.61, 0.0, -1.9], ["Sc", 0.0, -3.23, 0.0], ["Sc", 0.0, 3.24, 0.0], ["Al", 0.05, -1.62, 2.82], ["Al", 0.05, 1.63, 2.82], ["Al", 2.67, -1.62, 0.97], ["Al", 2.67, 1.62, 0.96], ["Al", 0.03, -1.63, -2.84]], "0": [["N", -0.75, 1.75, 1.16], ["N", -0.75, -1.75, 1.16], ["N", -0.68, 0.0, -2.19], ["N", 2.4, 0.0, 0.0], ["N", -2.91, 0.0, -0.02], ["Al", -2.54, 0.0, -1.92], ["Al", -2.58, 1.62, 0.97], ["Sc", -0.03, 3.2, -0.01], ["Al", -2.58, -1.63, 0.98], ["Sc", -0.04, -3.21, -0.01], ["Al", 2.6, 0.0, -1.9], ["Al", 0.0, 1.62, 2.82], ["Al", 2.65, 1.62, 0.96], ["Al", 0.0, -1.63, 2.82], ["Al", 2.65, -1.62, 0.96], ["Al", -0.02, 1.62, -2.83]], "-1": [["N", -0.85, -1.71, 1.23], ["N", -0.85, 1.71, 1.23], ["N", -0.76, 0.0, -2.17], ["N", 2.4, 0.0, 0.04], ["N", -3.01, 0.0, 0.01], ["Sc", -0.09, -3.12, 0.03], ["Sc", -0.09, 3.12, 0.03], ["Al", 2.55, 0.0, -1.86], ["Al", -0.09, -1.63, -2.76], ["Al", -0.09, 1.63, -2.77], ["Al", -2.61, 0.0, -1.88], ["Al", 2.59, -1.62, 1.0], ["Al", 2.59, 1.62, 1.0], ["Al", -2.65, -1.6, 1.02], ["Al", -2.65, 1.6, 1.02], ["Al", -0.07, -1.6, 2.86]]}}}, "notes": {"on all the methods": ["Charges from +2 to −3 were calculated, in a supercell of 64 atoms whose images lie 9.8 Å apart. There, at one mean-value k-point, away from Γ, VASP relaxed 108 defect structures with PBEsol, and then, with r²SCAN, the best at each charge that the defect held. A relaxation stops, often at its first step in the second functional, once it is predicted to gain under 4 meV more in the first or 8 meV in the second (16 after its first step), and that gain is counted. One that runs out of steps may have up to 50 meV left. The size correction (after Kumagai and Oba) uses a static permittivity of 8.4 to 10.1 by axis. Of the structures in PBEsol, 20 began from random distortions on the reported site, at charges of +2, +1, 0, −1 and −2. Where PBEsol left other forms near the best there, the lowest few were relaxed in r²SCAN too. That stage found no clearly lower state that is counted. Each of three sites of Al had its own search through the charges. The numbers here are for the site Al2, on which the defect costs least in r²SCAN, to within 0.05 eV, at a charge of 0. Of the five sites that Al has, only three were calculated.", "The levels on the other sites are only for information, and are from r²SCAN's energies in the first supercell, counted from HSE06's valence-band top. On Al1 it costs 0.07 eV more in mid-gap, and has (+1/0) at 2.79 eV; (0/−1) at 5.08 eV. On Al4 it costs 0.46 eV more in mid-gap, and has (+2/+1) at 0.29 eV; (+1/0) at 2.94 eV; (0/−1) at 4.88 eV, though not all of that is settled.", "Only the nearest neighbours are listed, so longer bonds may be left out.", "An element's sites are numbered in the order in which the structure lists them.", "Every value leaves out spin–orbit coupling, which in r²SCAN hardly changes the host's gap.", "The host was relaxed with its symmetry kept. On a coarser k-mesh that both codes took, VASP's gap with the supercell's PAW files differs from our DFT code's in HSE06 by −0.011 eV (−0.2%), and in DD-RSH-CAM by −0.051 eV (−0.8%). The conduction-band bottom is set by our DFT code's gap, so depths below it from VASP's cells would change by as much against VASP's own.", "DD-RSH-CAM's share of exact exchange comes from the electronic permittivity in r²SCAN, and wasn't made self-consistent. Fitted to the screening in the random-phase approximation on r²SCAN's bands, its inverse range is 1.42 Å⁻¹.", "The search can still miss a lower structure. In 91 settled defects of a random sample, twelve further random starting structures at each charge that they held lowered the least energy at some Fermi level by over 0.1 eV in 11, in r²SCAN's first supercell. The median of those falls was 0.4 eV (17% of the gap), and the largest 1.9 eV. Counting unstable charges too, 27 of 424 states fell by over 0.1 eV. This record's values include no such further random structures.", "To scale any error here, 0.1 eV is 1.9% of this crystal's gap in HSE06. The tests and other runs of ours that the methods' notes cite mostly used earlier builds of the programs."], "on r²SCAN": ["Aligned by the mean electrostatic potential, HSE06's valence-band top lies 0.62 eV below r²SCAN's, and its conduction-band bottom 0.05 eV above r²SCAN's, whose gap is 4.67 eV with the supercell's settings. Unless it is said below, a deep level stays put while those edges move, so its depth changes by that edge's shift.", "With r²SCAN, VASP also relaxed the states that are stable or nearly so in a larger supercell, of 128 atoms whose images lie 11.9 Å apart, and corrected them likewise. That changed their energies by −0.10 eV at +2, −0.12 eV at +1, −0.14 eV at 0, −0.02 eV at −1 and +0.14 eV at −2. The results include those changes, while the structures and the relaxation that follows a capture are the first cell's. Any other charge takes the change of the nearest one that was repeated. Counting from the valence-band top, the first cell alone gave (+2/+1) at 0.25 eV; (+1/0) at 2.85 eV; (0/−1) at 4.79 eV. Not all of that is settled. A still larger cell might move (0/−1) and the formation energy by up to as much again, either way.", "It isn't clear whether one of its orbitals shifts with a band edge from r²SCAN to HSE06, which leaves its level (+2/+1) unsettled.", "At a charge of +1, it has 4 N at 2.15 to 2.30 Å, where Al had 4 N at 1.87 to 1.95 Å. At a charge of 0, with one unpaired electron and 90% of the atoms' spin on one Ce, it has 4 N at 2.22 to 2.40 Å, where Al had 4 N at 1.87 to 1.95 Å. At a charge of +2, with one unpaired electron and 54% of the atoms' spin on three N, it has 4 N at 2.13 to 2.30 Å, where Al had 4 N at 1.87 to 1.95 Å. At a charge of −1, with two unpaired electrons and 79% of the atoms' spin on one Ce, it has 4 N at 2.28 to 2.40 Å, where Al had 4 N at 1.87 to 1.95 Å.", "These energies put the crystal 84 meV per atom above its competing phases of other formulas, so it is taken as level with them, which narrows the chemical potentials' range or fixes them.", "Of that relaxation, 0.24 eV is the correction for the cell's size, mostly for the ions' polarisation beyond it. The motion and its forces are only those within the cell. By the forces that set off that motion, the phonons' mean energy is 79 meV, and so the Huang–Rhys factor is 7.6. That makes the band 0.51 eV wide at half its height in the cold, and 0.54 eV at 300 K. The two states' parabolas cross 2.1 eV up, which is the classical barrier to capture without light. Any error in HSE06's gap passes into these energies. Stiff modes rule the phonons' mean energy, so the Huang–Rhys factor is a lower bound. This isn't the light of a transition within Ce's own d or f shells, which wasn't calculated. The hole is taken from its band's edge, though by this method it first traps itself in this crystal, by 0.40 eV, which would lower the zero-phonon line by as much. In our tests of an earlier version of this method in GaN, emission peaks were 0.15 to 0.9 eV too low, or 4 to 26% of its gap.", "Where Ce has a partly filled d or f shell, its levels are less sure, since r²SCAN misplaces such a shell. Spin–orbit coupling is left out, though it is strong in the f shell of Ce.", "At a charge of +2, but for the move of the valence-band top to HSE06's, holes are bound hardly more deeply than in the perfect crystal, if at all, and may lie on the host. So that charge isn't counted. Whether a charge more positive than +1 is stable isn't known, since that turns on an energy that this method can't give.", "These numbers aren't settled, and are only for information. With the Fermi level at the valence-band top, the formation energy came out at −0.92 eV at a charge of +2. Counted from the valence-band top, the runs put the level (+2/+1) at 0.23 eV.", "N₂ is taken as no richer than at 1000 K and 1 bar, and all else is at 0 K. With the Fermi level less than 0.69 eV above the valence-band top its energy is below zero, so it would form until it had pushed the Fermi level back. No growth is in equilibrium with so unstable a crystal. ", "The supercell's shape and volume were held, and the strain around this Ce reaches its images, so the formation energies may be too high or too low.", "HSE06 often makes so wide a gap too narrow, by a few tenths of an eV or, in the widest, by over 2 eV, so levels may lie further from one edge or both than is given, and one just inside the true gap may be missed. The edges' error also passes into the formation energies of charged states, and of those with a shallow or localised carrier.", "The chemical potentials rest on energies at 0 K in r²SCAN, by our DFT code, of the elements, the host and any competing phases, each relaxed within its symmetry and searched for lower magnetic states in small cells. Those phases were picked from lists of known and predicted crystals by earlier calculations and learned potentials' estimates, so one may have been missed. Unmeasured cells that seem to be only the host with a little of the guest weren't counted.", "The formation energy depends only on the difference between the two chemical potentials, and other pairs may give the same."], "on HSE06": ["Our DFT code then relaxed the perfect cell and seven of the defect's structures in HSE06, on the same lattice. The perfect cell's atoms moved by up to 0.01 Å, which gained 0.01 eV, and the defect's structures were given the same moves beforehand. The valence-band top and the gap of 5.35 eV are HSE06's by our DFT code for the crystal's own cell, whose atoms were relaxed likewise, but on a k-mesh and with its symmetry kept. That hardly changed the gap.", "The study in r²SCAN has these doubts. At a charge of +2, but for the move of the valence-band top to HSE06's, holes are bound hardly more deeply than in the perfect crystal, if at all, and may lie on the host. So that charge isn't counted. Whether a charge more positive than +1 is stable isn't known, since that turns on an energy that this method can't give. The hybrid started only from its structures, so a level beside a charge of +2 isn't settled here either.", "At each structure's end our DFT code searched for a lower electronic state, with the net spin free. The atoms were held in that search, so it can miss a state that is lower only once they have moved. At a charge of −3 that search, which begins afresh, ended 0.05 eV higher, so it says little of the state that counts.", "With r²SCAN, VASP also relaxed the states that are stable or nearly so in a larger supercell, of 128 atoms whose images lie 11.9 Å apart, and corrected them likewise. That changed their energies by −0.10 eV at +2, −0.12 eV at +1, −0.14 eV at 0, −0.02 eV at −1 and +0.14 eV at −2. HSE06 wasn't run in that cell, and its energies at those charges are given the same changes. A still larger cell might move a level by up to as much again, either way. Any other charge takes the change of the nearest one that was repeated.", "As the Fermi level rises through the gap, the defect's charge goes from +1 to 0, then −1. (+1/0) lies 2.49 eV above the valence-band top and 2.85 eV below the conduction-band bottom. (0/−1) lies 5.06 eV above the valence-band top and 0.29 eV below the conduction-band bottom.", "Not all of that study's levels are settled.", "At a charge of +1, it has 4 N at 2.13 to 2.28 Å, where Al had 4 N at 1.88 to 1.95 Å. At a charge of 0, with one unpaired electron and 95% of the atoms' spin on one Ce, it has 4 N at 2.22 to 2.38 Å, where Al had 4 N at 1.88 to 1.95 Å. At a charge of −1, with two unpaired electrons and 67% of the atoms' spin on one Ce, it has 4 N at 2.28 to 2.37 Å, where Al had 4 N at 1.88 to 1.95 Å.", "The defect's own relaxation in HSE06 gained 0.05 eV at +2, 0.04 eV at +1, 0.02 eV at 0, 0.02 eV at −1, 0.02 eV at −2 and 0.06 eV at −3.", "At a charge of +1 the defect can capture an electron from the conduction-band bottom, which frees 2.85 eV. The atoms then move, by 1.3 amu^½ Å in mass-weighted distance, and give 0.70 eV to phonons, so the emission peaks at 2.15 eV. Of that relaxation, 0.23 eV is the correction for the cell's size, mostly for the ions' polarisation beyond it. The motion and its forces are only those within the cell. By the forces that set off that motion, the phonons' mean energy is 81 meV, and so the Huang–Rhys factor is 8.7. That makes the band 0.56 eV wide at half its height in the cold, and 0.59 eV at 300 K. The two states' parabolas cross 1.6 eV up, which is the classical barrier to capture without light. Any error in HSE06's gap passes into these energies. Stiff modes rule the phonons' mean energy, so the Huang–Rhys factor is a lower bound. This isn't the light of a transition within Ce's own d or f shells, which wasn't calculated. This hybrid's light, as it's calculated here, wasn't checked against measurement.", "Where Ce has a partly filled d or f shell, its levels are less sure, since its starting structures and spins come from semilocal functionals, and a hybrid too can misplace such a shell. Spin–orbit coupling is left out, though it is strong in the f shell of Ce.", "HSE06 often makes so wide a gap too narrow, by a few tenths of an eV or, in the widest, by over 2 eV, so levels may lie further from one edge or both than is given, and one just inside the true gap may be missed."], "on DD-RSH-CAM": ["Our DFT code then relaxed the perfect cell and eight of the defect's structures in DD-RSH-CAM, on the same lattice. The perfect cell's atoms moved by up to 0.01 Å, which gained 0.01 eV, and the defect's structures were given the same moves beforehand. The valence-band top and the gap of 6.00 eV are DD-RSH-CAM's by our DFT code for the crystal's own cell, whose atoms were relaxed likewise, but on a k-mesh and with its symmetry kept. That hardly changed the gap. DD-RSH-CAM's share of exact exchange falls from 100% at short range to 22% at long range, which is the inverse of the crystal's electronic permittivity, and is half way between at 0.3 Å.", "The study in r²SCAN has these doubts. At a charge of +2, but for the move of the valence-band top to HSE06's, holes are bound hardly more deeply than in the perfect crystal, if at all, and may lie on the host. So that charge isn't counted. Whether a charge more positive than +1 is stable isn't known, since that turns on an energy that this method can't give. The hybrid started only from its structures, so a level beside a charge of +2 isn't settled here either.", "At each structure's end our DFT code searched for a lower electronic state, with the net spin free. The atoms were held in that search, so it can miss a state that is lower only once they have moved. For the states that count it found none more than 0.03 eV lower.", "With r²SCAN, VASP also relaxed the states that are stable or nearly so in a larger supercell, of 128 atoms whose images lie 11.9 Å apart, and corrected them likewise. That changed their energies by −0.10 eV at +2, −0.12 eV at +1, −0.14 eV at 0, −0.02 eV at −1 and +0.14 eV at −2. DD-RSH-CAM wasn't run in that cell, and its energies at those charges are given the same changes. A still larger cell might move a level by up to as much again, either way. Any other charge takes the change of the nearest one that was repeated.", "As the Fermi level rises through the gap, the defect's charge seems to go from +2 to +1, then 0, then −1. (+2/+1) isn't settled, and came out 0.20 eV above the valence-band top and 5.80 eV below the conduction-band bottom. (+1/0) lies 3.08 eV above the valence-band top and 2.92 eV below the conduction-band bottom. (0/−1) lies 5.67 eV above the valence-band top and 0.33 eV below the conduction-band bottom.", "That puts (+2/+1) 5.11 eV, (+1/0) 2.51 eV and (0/−1) 0.43 eV below HSE06's conduction-band bottom. Not all of that study's levels are settled.", "At a charge of +1, it has 4 N at 2.12 to 2.27 Å, where Al had 4 N at 1.87 to 1.96 Å. At a charge of +2, with one unpaired electron and 59% of the atoms' spin on one N, it has 4 N at 2.08 to 2.28 Å, where Al had 4 N at 1.87 to 1.96 Å. At a charge of −1, with two unpaired electrons and 67% of the atoms' spin on one Ce, it has 4 N at 2.28 to 2.38 Å, where Al had 4 N at 1.87 to 1.96 Å.", "The defect's own relaxation in DD-RSH-CAM gained 0.17 eV at +2, 0.06 eV at +1, 0.02 eV at 0, 0.07 eV at −1, 0.07 eV at −2 and 0.10 eV at −3.", "At a charge of 0 the defect can capture a hole from the valence-band top, which frees 3.08 eV. The atoms then move, by 1.3 amu^½ Å in mass-weighted distance, and give 0.89 eV to phonons, so the emission peaks at 2.19 eV. Of that relaxation, 0.26 eV is the correction for the cell's size, mostly for the ions' polarisation beyond it. The motion and its forces are only those within the cell. By the forces that set off that motion, the phonons' mean energy is 79 meV, and so the Huang–Rhys factor is 11. That makes the band 0.63 eV wide at half its height in the cold, and 0.66 eV at 300 K. The two states' parabolas cross 1.3 eV up, which is the classical barrier to capture without light. Any error in DD-RSH-CAM's gap passes into these energies. Stiff modes rule the phonons' mean energy, so the Huang–Rhys factor is a lower bound. This isn't the light of a transition within Ce's own d or f shells, which wasn't calculated. This hybrid's light, as it's calculated here, wasn't checked against measurement.", "Where Ce has a partly filled d or f shell, its levels are less sure, since its starting structures and spins come from semilocal functionals, and a hybrid too can misplace such a shell. Spin–orbit coupling is left out, though it is strong in the f shell of Ce. That near the valence-band top, and at so high a charge, (+2/+1) may not lie in the gap at all, given the error of the correction for the cell's size.", "The search can miss holes that are trapped on separate anions, and the hybrid was given a further start for them only where its notes say so, on one choice of atoms. So a state with several holes may lie lower than any here, by some tenths of an eV or more, which would move or add levels on the valence band's side."]}, "run_times": ["HSE06 single point, with a search for lower states, in our DFT code, 2 runs (64 atoms): 113 to 796 s each on 8 vCPUs (AMD EPYC, Intel Xeon).", "HSE06 relaxation, with a search for lower states, in our DFT code, 8 runs (64 atoms): 65 to 1,873 s each on 8 vCPUs (AMD EPYC, Intel Xeon).", "HSE06 band edges of the host in our DFT code (16 atoms): 15 s on 16 vCPUs (AMD EPYC).", "HSE06 relaxation of the host's own cell in our DFT code (16 atoms): 73 s on 8 vCPUs (Intel Xeon).", "HSE06 band edges of the host in our DFT code (16 atoms): 43 s on 8 vCPUs (AMD EPYC).", "DD-RSH-CAM single point, with a search for lower states, in our DFT code, 2 runs (64 atoms): 166 to 198 s each on 8 vCPUs (AMD EPYC, Intel Xeon).", "DD-RSH-CAM relaxation, with a search for lower states, in our DFT code, 9 runs (64 atoms): 95 to 6,657 s each on 8 vCPUs (AMD EPYC, Intel Xeon).", "DD-RSH-CAM band edges of the host in our DFT code (16 atoms): 23 s on 16 vCPUs (AMD EPYC).", "DD-RSH-CAM relaxation of the host's own cell in our DFT code (16 atoms): 127 s on 8 vCPUs (Intel Xeon).", "DD-RSH-CAM band edges of the host in our DFT code (16 atoms): 192 s on 8 vCPUs (Intel Xeon).", "HSE06 single point of a reference in our DFT code, 2 runs (1 atoms): 12 to 41 s each on 8 vCPUs (AMD EPYC).", "r²SCAN single point, with a search for lower states, in our DFT code, 5 runs (64 atoms): 20 to 405 s each on 8 vCPUs (AMD EPYC, Intel Xeon).", "r²SCAN single point of a reference in our DFT code, 2 runs (1 atoms): 3 to 9 s each on 8 vCPUs (AMD EPYC).", "G₀W₀ of the host in our DFT code (16 atoms): 19 s on 16 vCPUs (AMD EPYC).", "G₀W₀ of a doped supercell in our DFT code (64 atoms): 20 s on 16 vCPUs (AMD EPYC)."]}